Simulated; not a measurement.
{"formula": "K3Mn2Br3Cl4", "space_group": "Immm", "property": "effective masses", "method": {"name": "r²SCAN+U+rVV10 without spin–orbit coupling or phonons, as the bare bands' conductivity masses, averaged over each edge's carriers at 300 K", "program": "The DFT code and BoltzTraP2 26.3.1"}, "notes": ["A carrier's mass is the harmonic mean over directions.", "The distance to the next band is the least at one k-point, among the states within 0.1 eV of the edge.", "The moments are held in their order, which a real crystal may have lost at 300 K. Another order, even of nearly the same energy, can halve or double a heavy mass.", "These masses can depend strongly on the U, and with the same U two codes differed by a quarter in one of our tests. Real carriers in such a crystal may hop as small polarons, which are left out.", "The remaining notes are on the crystal's structure and ground state.", "In our tests on five chlorides and bromides, the gap in r²SCAN with a U was up to 1.5 eV too narrow.", "r²SCAN+U+rVV10 can choose the wrong magnetic order, or give one to a crystal that really has none."], "caution": "Some of these results are doubtful; see the notes after them.", "structure": {"cell": {"a": 4.989, "b": 5.295, "c": 26.014}, "sites": [["K", "2a", 0, 0, 0], ["K", "4i", 0, 0, 0.1826], ["Mn", "4i", 0, 0, 0.3942], ["Br", "2c", 0.5, 0.5, 0], ["Br", "4j", 0.5, 0, 0.0973], ["Cl", "4i", 0, 0, 0.2998], ["Cl", "4j", 0.5, 0, 0.3975]], "relaxed_in": "r²SCAN+U+rVV10 (U = 1.7 eV on Mn)", "starting_structure": "a calculated one from the Alexandria database"}, "values": {"electron_mass_mₑ": 0.85, "electron_masses_by_direction_mₑ": {"along b": 0.58, "along a": 0.67, "along c": 3.2}, "electron_density_of_states_mass_mₑ": 1.0, "effective_density_of_conduction_states_at_300_K_per_cm3": 2.5e+19, "distance_to_the_next_conduction_band_of_its_spin_eV": 0.02, "hole_mass_mₑ": 5.3, "hole_masses_by_direction_mₑ": {"along b": 2.9, "along c": 5.8, "along a": 22}, "hole_density_of_states_mass_mₑ": 7.3, "effective_density_of_valence_states_at_300_K_per_cm3": 5e+20, "distance_to_the_next_valence_band_of_its_spin_eV": 0.0}, "ground_state": {"method": "r²SCAN+U+rVV10", "program": "dft", "energy_above_hull_meV_per_atom": 45, "magnetic_order": "antiferromagnetic"}, "notes_on_the_results": {"notes": ["The magnetic cell is twice as large as the crystal's primitive cell. That folds the bands, so the next band can be the same one, brought from another wavevector."], "on_the_method": {"known_error": "We have no test on magnets or on bands as narrow as its holes', whose masses depend strongly on the functional and the U, and whose real carriers often hop as small polarons."}}, "run_times": {"this_property": ["r²SCAN+U+rVV10 single point with band energies, 7 runs (24 atoms, 60 k-points, spin-polarised): from 29 s (bands at 1 k-point) to 2.9 min (bands at 320 k-points) on 16 vCPUs, summing to 12 min.", "BoltzTraP2, band interpolation and Boltzmann transport (24 atoms, 26 bands, 662 irreducible k-points): 31 s on 4 vCPUs (AMD EPYC).", "Together these used 3.2 vCPU-hours."]}}